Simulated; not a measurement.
{"material": "amorphous Si₀.₇Sn₀.₃O₂ on GaN", "family": "amorphous insulators on GaN and silicon carbide", "design": {"channel": "GaN", "host": "Si", "guest": "Sn", "share": 0.3, "nitrogen": 0}, "what": "one periodic stack of amorphous Si₀.₇Sn₀.₃O₂ and GaN(0001), with two interfaces", "formula": "Ga120Sn12H18N120O89Si28", "method": "Quenched from the melt with the learned potential PET-MAD, and partly relaxed in r²SCAN with the channel's inner planes held. The barriers use this stack's line-up, HSE06 edges for the channel, and dielectric-dependent PBE0 edges for the vibrating glass. The channel is two mirrored halves, whose backs are capped with hydrogen and face each other across a gap.", "check_against_measurements": {"summary": "Barriers for holes were compared with 18 photoemission values from three groups, mostly of simple oxides on GaN. A change of insulator within one group's values was 0.63 eV off, against 1.03 eV for predicting no change, but among the metal oxides alone it was hardly better than predicting no change. Barriers for electrons failed the same check (1.6 eV off, no better than no change), and oxynitrides, the interface's own dipole and the other properties are unchecked.", "properties": {"barrier for holes": {"bar": "missed, with an error in a change of 0.63 eV, where 0.5 was allowed and predicting no change gives 1.03", "least_change_taken_as_resolved": "0.65 eV"}}, "failed": {"barrier for electrons": "an error in a change of 1.63 eV, against a bar of 0.50 and 1.60 for predicting no change"}}, "known_limit": "Against 12 measured cases on GaN and SiC, ten of this method's conduction edges were within about 0.8 eV, as often high as low. MgO's was about 3 eV too low, and that of an oxide of Al and Ti 1.5 eV too high. So a change in the barrier for electrons between insulators was no better than predicting none.", "caveats": ["By our own rule, a cell is partly crystallised if its cations' strongest Bragg peak is over half a perfect crystal's. Glassy ones have 0.15 to 0.4 of it, and some lie between.", "The hybrid's gaps of these glasses can miss those of real films by about 2 eV either way. Silica's is 9.9 eV against a measured 8.9 (Afanas'ev and Stesmans, 2000), and MgO's barriers on GaN are 2.3 eV for holes and 0.1 for electrons, against a measured 1.2 and 2.8 (Supardan and colleagues, 2019)."], "against_photoemission": "This very pair wasn't compared. In the check's SiO₂ on GaN, the barrier for holes is within 0.1 eV of the median of 2 series of measurements (whose values span 1.2 eV). This design may miss by another amount.", "quench_ps": 13.8, "partly_crystallised": false, "strongest_bragg_peak_of_the_cations": 0.264, "barriers_ev": {"electrons": 0.79, "holes": 2.903}, "r2scan_gap_at_one_k_point_ev": 0.118, "largest_force_left_ev_angstrom": 0.069, "structure_from_learned_potential": {"lattice_angstrom": [[9.567, 5.524, 0.0], [-9.567, 5.524, 0.0], [0.0, 0.0, 48.285]], "sites_fractional": [["Ga", 0.9979, 0.5016, 0.5807], ["Ga", 0.1638, 0.8376, 0.5806], ["Ga", 0.9969, 0.9993, 0.5806], ["Ga", 0.1658, 0.3313, 0.5817], ["Ga", 0.3251, 0.6621, 0.5803], ["Ga", 0.3375, 0.1639, 0.5784], ["Ga", 0.4944, 0.4949, 0.5805], ["Ga", 0.6595, 0.8324, 0.5807], ["Ga", 0.4947, 0.9976, 0.58], ["Ga", 0.6649, 0.3332, 0.5777], ["Ga", 0.8267, 0.6655, 0.5818], ["Ga", 0.8312, 0.1738, 0.5819], ["N", 0.1616, 0.6694, 0.5679], ["N", 0.3311, 0.9958, 0.5659], ["N", 0.1664, 0.1624, 0.5679], ["N", 0.3304, 0.4967, 0.5676], ["N", 0.4939, 0.8278, 0.5672], ["N", 0.501, 0.3359, 0.5656], ["N", 0.6595, 0.6657, 0.5683], ["N", 0.8297, 0.0028, 0.5695], ["N", 0.6619, 0.1649, 0.567], ["N", 0.8298, 0.5024, 0.5671], ["N", 0.9926, 0.8309, 0.5677], ["N", 0.0012, 0.3348, 0.5679], ["Ga", 0.1659, 0.6673, 0.5274], ["Ga", 0.3332, 0.9991, 0.5265], ["Ga", 0.1666, 0.1662, 0.5274], ["Ga", 0.333, 0.4993, 0.5274], ["Ga", 0.4991, 0.8321, 0.5271], ["Ga", 0.5004, 0.3342, 0.5261], ["Ga", 0.6657, 0.6662, 0.5276], ["Ga", 0.8329, 0.0007, 0.5279], ["Ga", 0.666, 0.166, 0.5269], ["Ga", 0.8333, 0.5011, 0.527], ["Ga", 0.999, 0.8326, 0.5274], ["Ga", 0.0005, 0.3336, 0.5276], ["N", 0.0, 0.5, 0.514], ["N", 0.1667, 0.8333, 0.514], ["N", 0.0, 0.0, 0.514], ["N", 0.1667, 0.3333, 0.514], ["N", 0.3333, 0.6667, 0.514], ["N", 0.3333, 0.1667, 0.514], ["N", 0.5, 0.5, 0.514], ["N", 0.6667, 0.8333, 0.514], ["N", 0.5, 0.0, 0.514], ["N", 0.6667, 0.3333, 0.514], ["N", 0.8333, 0.6667, 0.514], ["N", 0.8333, 0.1667, 0.514], ["Ga", 0.0, 0.5, 0.4735], ["Ga", 0.1667, 0.8333, 0.4735], ["Ga", 0.0, 0.0, 0.4735], ["Ga", 0.1667, 0.3333, 0.4735], ["Ga", 0.3333, 0.6667, 0.4735], ["Ga", 0.3333, 0.1667, 0.4735], ["Ga", 0.5, 0.5, 0.4735], ["Ga", 0.6667, 0.8333, 0.4735], ["Ga", 0.5, 0.0, 0.4735], ["Ga", 0.6667, 0.3333, 0.4735], ["Ga", 0.8333, 0.6667, 0.4735], ["Ga", 0.8333, 0.1667, 0.4735], ["N", 0.1667, 0.6667, 0.4603], ["N", 0.3333, 1.0, 0.4603], ["N", 0.1667, 0.1667, 0.4603], ["N", 0.3333, 0.5, 0.4603], ["N", 0.5, 0.8333, 0.4603], ["N", 0.5, 0.3333, 0.4603], ["N", 0.6667, 0.6667, 0.4603], ["N", 0.8333, 1.0, 0.4603], ["N", 0.6667, 0.1667, 0.4603], ["N", 0.8333, 0.5, 0.4603], ["N", 0.0, 0.8333, 0.4603], ["N", 1.0, 0.3333, 0.4603], ["Ga", 0.1667, 0.6667, 0.4197], ["Ga", 0.3333, 1.0, 0.4197], ["Ga", 0.1667, 0.1667, 0.4197], ["Ga", 0.3333, 0.5, 0.4197], ["Ga", 0.5, 0.8333, 0.4197], ["Ga", 0.5, 0.3333, 0.4197], ["Ga", 0.6667, 0.6667, 0.4197], ["Ga", 0.8333, 1.0, 0.4197], ["Ga", 0.6667, 0.1667, 0.4197], ["Ga", 0.8333, 0.5, 0.4197], ["Ga", 0.0, 0.8333, 0.4197], ["Ga", 1.0, 0.3333, 0.4197], ["N", 0.0, 0.5, 0.4065], ["N", 0.1667, 0.8333, 0.4065], ["N", 0.0, 0.0, 0.4065], ["N", 0.1667, 0.3333, 0.4065], ["N", 0.3333, 0.6667, 0.4065], ["N", 0.3333, 0.1667, 0.4065], ["N", 0.5, 0.5, 0.4065], ["N", 0.6667, 0.8333, 0.4065], ["N", 0.5, 0.0, 0.4065], ["N", 0.6667, 0.3333, 0.4065], ["N", 0.8333, 0.6667, 0.4065], ["N", 0.8333, 0.1667, 0.4065], ["Ga", 0.0, 0.5, 0.3659], ["Ga", 0.1667, 0.8333, 0.3659], ["Ga", 0.0, 0.0, 0.3659], ["Ga", 0.1667, 0.3333, 0.3659], ["Ga", 0.3333, 0.6667, 0.3659], ["Ga", 0.3333, 0.1667, 0.3659], ["Ga", 0.5, 0.5, 0.3659], ["Ga", 0.6667, 0.8333, 0.3659], ["Ga", 0.5, 0.0, 0.3659], ["Ga", 0.6667, 0.3333, 0.3659], ["Ga", 0.8333, 0.6667, 0.3659], ["Ga", 0.8333, 0.1667, 0.3659], ["N", 0.1667, 0.6667, 0.3527], ["N", 0.3333, 1.0, 0.3527], ["N", 0.1667, 0.1667, 0.3527], ["N", 0.3333, 0.5, 0.3527], ["N", 0.5, 0.8333, 0.3527], ["N", 0.5, 0.3333, 0.3527], ["N", 0.6667, 0.6667, 0.3527], ["N", 0.8333, 1.0, 0.3527], ["N", 0.6667, 0.1667, 0.3527], ["N", 0.8333, 0.5, 0.3527], ["N", 0.0, 0.8333, 0.3527], ["N", 1.0, 0.3333, 0.3527], ["H", 0.3333, 1.0, 0.3316], ["H", 0.1667, 0.1667, 0.3316], ["H", 0.3333, 0.5, 0.3316], ["H", 0.5, 0.8333, 0.3316], ["H", 0.6667, 0.6667, 0.3316], ["H", 0.6667, 0.1667, 0.3316], ["H", 0.8333, 0.5, 0.3316], ["H", 0.0, 0.8333, 0.3316], ["H", 1.0, 0.3333, 0.3316], ["Ga", 0.9926, 0.5057, 0.0007], ["Ga", 0.18, 0.8314, 0.9964], ["Ga", 0.0008, 0.9993, 0.9989], ["Ga", 0.1648, 0.3347, 0.998], ["Ga", 0.3316, 0.6599, 0.001], ["Ga", 0.3316, 0.163, 0.9994], ["Ga", 0.4931, 0.4927, 0.0036], ["Ga", 0.6624, 0.8267, 0.9963], ["Ga", 0.5061, 0.002, 0.998], ["Ga", 0.6597, 0.3298, 0.0001], ["Ga", 0.8261, 0.6639, 0.0009], ["Ga", 0.8345, 0.1723, 0.9976], ["N", 0.1636, 0.6632, 0.0136], ["N", 0.3372, 0.9977, 0.0126], ["N", 0.1647, 0.1666, 0.0125], ["N", 0.3277, 0.4936, 0.0149], ["N", 0.5002, 0.8315, 0.0119], ["N", 0.495, 0.3262, 0.0146], ["N", 0.6647, 0.6662, 0.0142], ["N", 0.8294, 0.9998, 0.0105], ["N", 0.67, 0.1683, 0.0138], ["N", 0.8254, 0.4988, 0.0137], ["N", 0.0035, 0.8284, 0.0106], ["N", 0.9974, 0.338, 0.0121], ["Ga", 0.1663, 0.6669, 0.0535], ["Ga", 0.3343, 0.9994, 0.0528], ["Ga", 0.1669, 0.1673, 0.0529], ["Ga", 0.3316, 0.4987, 0.0543], ["Ga", 0.5009, 0.8339, 0.0526], ["Ga", 0.4993, 0.3313, 0.0542], ["Ga", 0.6669, 0.6677, 0.0541], ["Ga", 0.832, 0.0001, 0.0521], ["Ga", 0.6674, 0.1666, 0.0534], ["Ga", 0.8319, 0.4994, 0.054], ["Ga", 0.0018, 0.8329, 0.0524], ["Ga", 0.9996, 0.3336, 0.0529], ["N", 0.0, 0.5, 0.067], ["N", 0.1667, 0.8333, 0.067], ["N", 0.0, 0.0, 0.067], ["N", 0.1667, 0.3333, 0.067], ["N", 0.3333, 0.6667, 0.067], ["N", 0.3333, 0.1667, 0.067], ["N", 0.5, 0.5, 0.067], ["N", 0.6667, 0.8333, 0.067], ["N", 0.5, 0.0, 0.067], ["N", 0.6667, 0.3333, 0.067], ["N", 0.8333, 0.6667, 0.067], ["N", 0.8333, 0.1667, 0.067], ["Ga", 0.0, 0.5, 0.1076], ["Ga", 0.1667, 0.8333, 0.1076], ["Ga", 0.0, 0.0, 0.1076], ["Ga", 0.1667, 0.3333, 0.1076], ["Ga", 0.3333, 0.6667, 0.1076], ["Ga", 0.3333, 0.1667, 0.1076], ["Ga", 0.5, 0.5, 0.1076], ["Ga", 0.6667, 0.8333, 0.1076], ["Ga", 0.5, 0.0, 0.1076], ["Ga", 0.6667, 0.3333, 0.1076], ["Ga", 0.8333, 0.6667, 0.1076], ["Ga", 0.8333, 0.1667, 0.1076], ["N", 0.1667, 0.6667, 0.1208], ["N", 0.3333, 1.0, 0.1208], ["N", 0.1667, 0.1667, 0.1208], ["N", 0.3333, 0.5, 0.1208], ["N", 0.5, 0.8333, 0.1208], ["N", 0.5, 0.3333, 0.1208], ["N", 0.6667, 0.6667, 0.1208], ["N", 0.8333, 1.0, 0.1208], ["N", 0.6667, 0.1667, 0.1208], ["N", 0.8333, 0.5, 0.1208], ["N", 0.0, 0.8333, 0.1208], ["N", 1.0, 0.3333, 0.1208], ["Ga", 0.1667, 0.6667, 0.1614], ["Ga", 0.3333, 1.0, 0.1614], ["Ga", 0.1667, 0.1667, 0.1614], ["Ga", 0.3333, 0.5, 0.1614], ["Ga", 0.5, 0.8333, 0.1614], ["Ga", 0.5, 0.3333, 0.1614], ["Ga", 0.6667, 0.6667, 0.1614], ["Ga", 0.8333, 1.0, 0.1614], ["Ga", 0.6667, 0.1667, 0.1614], ["Ga", 0.8333, 0.5, 0.1614], ["Ga", 0.0, 0.8333, 0.1614], ["Ga", 1.0, 0.3333, 0.1614], ["N", 0.0, 0.5, 0.1746], ["N", 0.1667, 0.8333, 0.1746], ["N", 0.0, 0.0, 0.1746], ["N", 0.1667, 0.3333, 0.1746], ["N", 0.3333, 0.6667, 0.1746], ["N", 0.3333, 0.1667, 0.1746], ["N", 0.5, 0.5, 0.1746], ["N", 0.6667, 0.8333, 0.1746], ["N", 0.5, 0.0, 0.1746], ["N", 0.6667, 0.3333, 0.1746], ["N", 0.8333, 0.6667, 0.1746], ["N", 0.8333, 0.1667, 0.1746], ["Ga", 0.0, 0.5, 0.2152], ["Ga", 0.1667, 0.8333, 0.2152], ["Ga", 0.0, 0.0, 0.2152], ["Ga", 0.1667, 0.3333, 0.2152], ["Ga", 0.3333, 0.6667, 0.2152], ["Ga", 0.3333, 0.1667, 0.2152], ["Ga", 0.5, 0.5, 0.2152], ["Ga", 0.6667, 0.8333, 0.2152], ["Ga", 0.5, 0.0, 0.2152], ["Ga", 0.6667, 0.3333, 0.2152], ["Ga", 0.8333, 0.6667, 0.2152], ["Ga", 0.8333, 0.1667, 0.2152], ["N", 0.1667, 0.6667, 0.2284], ["N", 0.3333, 1.0, 0.2284], ["N", 0.1667, 0.1667, 0.2284], ["N", 0.3333, 0.5, 0.2284], ["N", 0.5, 0.8333, 0.2284], ["N", 0.5, 0.3333, 0.2284], ["N", 0.6667, 0.6667, 0.2284], ["N", 0.8333, 1.0, 0.2284], ["N", 0.6667, 0.1667, 0.2284], ["N", 0.8333, 0.5, 0.2284], ["N", 0.0, 0.8333, 0.2284], ["N", 1.0, 0.3333, 0.2284], ["H", 0.3333, 1.0, 0.2495], ["H", 0.1667, 0.1667, 0.2495], ["H", 0.3333, 0.5, 0.2495], ["H", 0.5, 0.8333, 0.2495], ["H", 0.6667, 0.6667, 0.2495], ["H", 0.6667, 0.1667, 0.2495], ["H", 0.8333, 0.5, 0.2495], ["H", 0.0, 0.8333, 0.2495], ["H", 1.0, 0.3333, 0.2495], ["Sn", 0.8115, 0.8142, 0.6422], ["O", 0.5713, 0.306, 0.7721], ["Sn", 0.7716, 0.8349, 0.8816], ["O", 0.3998, 0.0144, 0.6875], ["O", 0.8381, 0.3665, 0.6643], ["O", 0.1876, 0.6652, 0.8254], ["O", 0.183, 0.8928, 0.7777], ["O", 0.6646, 0.1943, 0.9159], ["O", 0.5347, 0.9786, 0.8828], ["O", 0.8574, 0.5426, 0.9115], ["O", 0.1013, 0.2077, 0.8624], ["O", 0.9835, 0.971, 0.6202], ["Si", 0.5263, 0.1066, 0.8967], ["O", 0.0201, 0.3173, 0.9018], ["O", 0.1494, 0.285, 0.6181], ["Si", 0.4412, 0.4287, 0.9032], ["Sn", 0.0609, 0.8167, 0.7009], ["Si", 0.9913, 0.1008, 0.8396], ["O", 0.4016, 0.5757, 0.7706], ["Si", 0.3134, 0.1285, 0.9305], ["O", 0.1505, 0.0086, 0.7115], ["O", 0.6778, 0.2108, 0.7322], ["O", 0.5748, 0.7679, 0.8837], ["O", 0.7409, 0.4308, 0.8638], ["O", 0.4289, 0.7655, 0.6549], ["Si", 0.906, 0.6182, 0.9415], ["O", 0.9519, 0.4889, 0.617], ["Si", 0.7593, 0.8643, 0.7661], ["O", 0.6623, 0.7537, 0.7411], ["O", 0.409, 0.7964, 0.9232], ["O", 0.4178, 0.8947, 0.7965], ["O", 0.9574, 0.6741, 0.8118], ["Si", 0.2747, 0.6221, 0.8473], ["Si", 0.3469, 0.9777, 0.7847], ["O", 0.849, 0.9734, 0.8518], ["O", 0.3823, 0.1125, 0.8026], ["Si", 0.2867, 0.4132, 0.7767], ["O", 0.2664, 0.4907, 0.6645], ["O", 0.1486, 0.5927, 0.9242], ["O", 0.9956, 0.6031, 0.8622], ["Si", 0.7192, 0.975, 0.6875], ["O", 0.0473, 0.4032, 0.7106], ["O", 0.6603, 0.0091, 0.6597], ["O", 0.1746, 0.8916, 0.6168], ["Si", 0.5761, 0.3484, 0.8587], ["O", 0.5804, 0.0358, 0.9626], ["O", 0.6471, 0.7636, 0.96], ["Si", 0.4669, 0.2805, 0.7985], ["O", 0.5179, 0.1925, 0.8699], ["O", 0.8225, 0.6964, 0.8709], ["O", 0.2226, 0.3424, 0.7465], ["Si", 0.1454, 0.3508, 0.8806], ["O", 0.2133, 0.1016, 0.6528], ["Si", 0.5226, 0.7378, 0.7281], ["O", 0.9475, 0.1874, 0.8177], ["O", 0.0055, 0.7826, 0.9353], ["Sn", 0.0206, 0.8638, 0.8003], ["O", 0.2726, 0.6041, 0.6157], ["Sn", 0.8458, 0.1932, 0.7388], ["Sn", 0.3878, 0.902, 0.7198], ["Si", 0.8273, 0.3523, 0.6312], ["O", 0.8825, 0.9181, 0.9136], ["O", 0.7893, 0.662, 0.6193], ["O", 0.4945, 0.4793, 0.9666], ["O", 0.1679, 0.4628, 0.8561], ["Sn", 0.2432, 0.4325, 0.7109], ["O", 0.3273, 0.7277, 0.8726], ["O", 0.8435, 0.2326, 0.9576], ["Si", 0.2752, 0.7111, 0.9437], ["O", 0.4301, 0.7884, 0.7464], ["O", 0.9587, 0.5301, 0.9612], ["O", 0.8129, 0.0182, 0.7544], ["O", 0.2409, 0.8161, 0.9614], ["Si", 0.553, 0.8957, 0.638], ["O", 0.5027, 0.4275, 0.8725], ["Si", 0.0071, 0.9334, 0.9333], ["O", 0.1916, 0.754, 0.7139], ["Sn", 0.3296, 0.1497, 0.6924], ["O", 0.3873, 0.0511, 0.915], ["O", 0.772, 0.6147, 0.959], ["O", 0.7755, 0.8685, 0.6782], ["O", 0.6531, 0.8382, 0.621], ["O", 0.8114, 0.212, 0.6178], ["O", 0.9266, 0.3116, 0.7703], ["Si", 0.5127, 0.3132, 0.6293], ["O", 0.4614, 0.3061, 0.6611], ["Si", 0.8547, 0.5731, 0.8786], ["O", 0.8367, 0.1174, 0.7011], ["O", 0.888, 0.837, 0.771], ["Si", 0.463, 0.8165, 0.892], ["O", 0.0682, 0.0325, 0.8209], ["O", 0.6507, 0.309, 0.9625], ["O", 0.1472, 0.6395, 0.6613], ["Si", 0.5455, 0.2179, 0.7441], ["O", 0.4251, 0.0437, 0.7523], ["O", 0.2477, 0.2816, 0.6892], ["Sn", 0.4564, 0.741, 0.7948], ["O", 0.4937, 0.9592, 0.6163], ["O", 0.4065, 0.6393, 0.8293], ["Si", 0.6774, 0.1902, 0.9496], ["Si", 0.2769, 0.6285, 0.6485], ["O", 0.1316, 0.3201, 0.961], ["O", 0.4131, 0.1733, 0.6126], ["Si", 0.1105, 0.9563, 0.6374], ["Sn", 0.0396, 0.3979, 0.9394], ["O", 0.5551, 0.3526, 0.8254], ["O", 0.6738, 0.3513, 0.6204], ["O", 0.0057, 0.8427, 0.6607], ["O", 0.3125, 0.6208, 0.9646], ["O", 0.2958, 0.4258, 0.8966], ["Sn", 0.2791, 0.3263, 0.6481], ["O", 0.316, 0.1248, 0.9631], ["O", 0.4711, 0.4332, 0.6185], ["O", 0.4017, 0.2872, 0.9189], ["O", 0.9529, 0.4344, 0.8167], ["O", 0.1533, 0.0476, 0.9191], ["Si", 0.0189, 0.5914, 0.8295], ["Si", 0.996, 0.3316, 0.8012], ["O", 0.9806, 0.9807, 0.9624], ["O", 0.5712, 0.5679, 0.9182], ["O", 0.9098, 0.6228, 0.6988], ["O", 0.5756, 0.8798, 0.7064], ["O", 0.1637, 0.405, 0.7958], ["Sn", 0.9938, 0.5118, 0.686], ["Si", 0.6139, 0.6103, 0.9508], ["O", 0.6592, 0.832, 0.7925], ["O", 0.4282, 0.6018, 0.7098], ["O", 0.3583, 0.3308, 0.7902], ["O", 0.469, 0.2607, 0.7212]]}, "structure_after_r2scan": {"lattice_angstrom": [[9.567, 5.524, 0.0], [-9.567, 5.524, 0.0], [0.0, 0.0, 48.285]], "sites_fractional": [["Ga", 0.0015, 0.5024, 0.5809], ["Ga", 0.1679, 0.839, 0.5809], ["Ga", 0.0012, 0.0005, 0.5808], ["Ga", 0.1687, 0.3316, 0.5823], ["Ga", 0.3301, 0.6633, 0.5802], ["Ga", 0.3421, 0.1651, 0.5789], ["Ga", 0.4974, 0.496, 0.5808], ["Ga", 0.6639, 0.8341, 0.5812], ["Ga", 0.4995, 0.9989, 0.5808], ["Ga", 0.6687, 0.3341, 0.5776], ["Ga", 0.8303, 0.6664, 0.5824], ["Ga", 0.8346, 0.174, 0.5819], ["N", 0.1657, 0.6703, 0.5683], ["N", 0.3358, 0.9973, 0.5663], ["N", 0.1705, 0.1639, 0.5684], ["N", 0.3331, 0.4967, 0.5678], ["N", 0.4985, 0.83, 0.5676], ["N", 0.5046, 0.3374, 0.5659], ["N", 0.6631, 0.6668, 0.5688], ["N", 0.8338, 0.0035, 0.5697], ["N", 0.6658, 0.1662, 0.5672], ["N", 0.8336, 0.5036, 0.5674], ["N", 0.9964, 0.8319, 0.5681], ["N", 0.0046, 0.3355, 0.5681], ["Ga", 0.1664, 0.6675, 0.5275], ["Ga", 0.3338, 0.9992, 0.5266], ["Ga", 0.1672, 0.1666, 0.5275], ["Ga", 0.3332, 0.499, 0.5274], ["Ga", 0.4997, 0.8327, 0.5272], ["Ga", 0.5006, 0.3343, 0.5261], ["Ga", 0.6661, 0.6664, 0.5277], ["Ga", 0.8334, 0.0009, 0.5278], ["Ga", 0.6663, 0.166, 0.5269], ["Ga", 0.8339, 0.5014, 0.527], ["Ga", 0.9994, 0.8327, 0.5275], ["Ga", 0.001, 0.3337, 0.5276], ["N", 0.0, 0.5, 0.514], ["N", 0.1667, 0.8333, 0.514], ["N", 0.0, 0.0, 0.514], ["N", 0.1667, 0.3333, 0.514], ["N", 0.3333, 0.6667, 0.514], ["N", 0.3333, 0.1667, 0.514], ["N", 0.5, 0.5, 0.514], ["N", 0.6667, 0.8333, 0.514], ["N", 0.5, 0.0, 0.514], ["N", 0.6667, 0.3333, 0.514], ["N", 0.8333, 0.6667, 0.514], ["N", 0.8333, 0.1667, 0.514], ["Ga", 0.0, 0.5, 0.4735], ["Ga", 0.1667, 0.8333, 0.4735], ["Ga", 0.0, 0.0, 0.4735], ["Ga", 0.1667, 0.3333, 0.4735], ["Ga", 0.3333, 0.6667, 0.4735], ["Ga", 0.3333, 0.1667, 0.4735], ["Ga", 0.5, 0.5, 0.4735], ["Ga", 0.6667, 0.8333, 0.4735], ["Ga", 0.5, 0.0, 0.4735], ["Ga", 0.6667, 0.3333, 0.4735], ["Ga", 0.8333, 0.6667, 0.4735], ["Ga", 0.8333, 0.1667, 0.4735], ["N", 0.1667, 0.6667, 0.4603], ["N", 0.3333, 1.0, 0.4603], ["N", 0.1667, 0.1667, 0.4603], ["N", 0.3333, 0.5, 0.4603], ["N", 0.5, 0.8333, 0.4603], ["N", 0.5, 0.3333, 0.4603], ["N", 0.6667, 0.6667, 0.4603], ["N", 0.8333, 1.0, 0.4603], ["N", 0.6667, 0.1667, 0.4603], ["N", 0.8333, 0.5, 0.4603], ["N", 0.0, 0.8333, 0.4603], ["N", 1.0, 0.3333, 0.4603], ["Ga", 0.1667, 0.6667, 0.4197], ["Ga", 0.3333, 1.0, 0.4197], ["Ga", 0.1667, 0.1667, 0.4197], ["Ga", 0.3333, 0.5, 0.4197], ["Ga", 0.5, 0.8333, 0.4197], ["Ga", 0.5, 0.3333, 0.4197], ["Ga", 0.6667, 0.6667, 0.4197], ["Ga", 0.8333, 1.0, 0.4197], ["Ga", 0.6667, 0.1667, 0.4197], ["Ga", 0.8333, 0.5, 0.4197], ["Ga", 0.0, 0.8333, 0.4197], ["Ga", 1.0, 0.3333, 0.4197], ["N", 0.0, 0.5, 0.4065], ["N", 0.1667, 0.8333, 0.4065], ["N", 0.0, 0.0, 0.4065], ["N", 0.1667, 0.3333, 0.4065], ["N", 0.3333, 0.6667, 0.4065], ["N", 0.3333, 0.1667, 0.4065], ["N", 0.5, 0.5, 0.4065], ["N", 0.6667, 0.8333, 0.4065], ["N", 0.5, 0.0, 0.4065], ["N", 0.6667, 0.3333, 0.4065], ["N", 0.8333, 0.6667, 0.4065], ["N", 0.8333, 0.1667, 0.4065], ["Ga", 0.0, 0.5, 0.3659], ["Ga", 0.1667, 0.8333, 0.3659], ["Ga", 0.0, 0.0, 0.3659], ["Ga", 0.1667, 0.3333, 0.3659], ["Ga", 0.3333, 0.6667, 0.3659], ["Ga", 0.3333, 0.1667, 0.3659], ["Ga", 0.5, 0.5, 0.3659], ["Ga", 0.6667, 0.8333, 0.3659], ["Ga", 0.5, 0.0, 0.3659], ["Ga", 0.6667, 0.3333, 0.3659], ["Ga", 0.8333, 0.6667, 0.3659], ["Ga", 0.8333, 0.1667, 0.3659], ["N", 0.1667, 0.6667, 0.3527], ["N", 0.3333, 1.0, 0.3527], ["N", 0.1667, 0.1667, 0.3527], ["N", 0.3333, 0.5, 0.3527], ["N", 0.5, 0.8333, 0.3527], ["N", 0.5, 0.3333, 0.3527], ["N", 0.6667, 0.6667, 0.3527], ["N", 0.8333, 1.0, 0.3527], ["N", 0.6667, 0.1667, 0.3527], ["N", 0.8333, 0.5, 0.3527], ["N", 0.0, 0.8333, 0.3527], ["N", 1.0, 0.3333, 0.3527], ["H", 0.3333, 1.0, 0.3316], ["H", 0.1667, 0.1667, 0.3316], ["H", 0.3333, 0.5, 0.3316], ["H", 0.5, 0.8333, 0.3316], ["H", 0.6667, 0.6667, 0.3316], ["H", 0.6667, 0.1667, 0.3316], ["H", 0.8333, 0.5, 0.3316], ["H", 0.0, 0.8333, 0.3316], ["H", 1.0, 0.3333, 0.3316], ["Ga", 0.9941, 0.5072, 0.0013], ["Ga", 0.1831, 0.8339, 0.9969], ["Ga", 0.0022, 0.0014, 0.9995], ["Ga", 0.166, 0.3366, 0.9989], ["Ga", 0.3341, 0.6626, 0.0016], ["Ga", 0.3325, 0.165, 0.9999], ["Ga", 0.4953, 0.4953, 0.0039], ["Ga", 0.6641, 0.8295, 0.9973], ["Ga", 0.508, 0.0043, 0.9983], ["Ga", 0.6612, 0.3318, 0.0008], ["Ga", 0.8278, 0.6657, 0.0014], ["Ga", 0.8358, 0.1743, 0.9983], ["N", 0.1655, 0.6648, 0.0137], ["N", 0.3392, 0.0004, 0.0129], ["N", 0.1662, 0.1688, 0.0129], ["N", 0.3298, 0.4959, 0.0151], ["N", 0.5022, 0.8346, 0.0123], ["N", 0.4964, 0.3283, 0.0147], ["N", 0.6667, 0.6683, 0.0146], ["N", 0.8312, 0.0019, 0.0109], ["N", 0.6714, 0.1703, 0.0142], ["N", 0.8271, 0.5007, 0.014], ["N", 0.0056, 0.8307, 0.0106], ["N", 0.9988, 0.3398, 0.0126], ["Ga", 0.1665, 0.667, 0.0537], ["Ga", 0.3346, 0.9998, 0.053], ["Ga", 0.1672, 0.1677, 0.0532], ["Ga", 0.3319, 0.499, 0.0545], ["Ga", 0.5012, 0.8345, 0.0528], ["Ga", 0.4993, 0.3316, 0.0543], ["Ga", 0.667, 0.6678, 0.0543], ["Ga", 0.8321, 0.0003, 0.0523], ["Ga", 0.6674, 0.1667, 0.0536], ["Ga", 0.8321, 0.4996, 0.0542], ["Ga", 0.002, 0.8332, 0.0525], ["Ga", 0.9997, 0.3338, 0.0532], ["N", 0.0, 0.5, 0.067], ["N", 0.1667, 0.8333, 0.067], ["N", 0.0, 0.0, 0.067], ["N", 0.1667, 0.3333, 0.067], ["N", 0.3333, 0.6667, 0.067], ["N", 0.3333, 0.1667, 0.067], ["N", 0.5, 0.5, 0.067], ["N", 0.6667, 0.8333, 0.067], ["N", 0.5, 0.0, 0.067], ["N", 0.6667, 0.3333, 0.067], ["N", 0.8333, 0.6667, 0.067], ["N", 0.8333, 0.1667, 0.067], ["Ga", 0.0, 0.5, 0.1076], ["Ga", 0.1667, 0.8333, 0.1076], ["Ga", 0.0, 0.0, 0.1076], ["Ga", 0.1667, 0.3333, 0.1076], ["Ga", 0.3333, 0.6667, 0.1076], ["Ga", 0.3333, 0.1667, 0.1076], ["Ga", 0.5, 0.5, 0.1076], ["Ga", 0.6667, 0.8333, 0.1076], ["Ga", 0.5, 0.0, 0.1076], ["Ga", 0.6667, 0.3333, 0.1076], ["Ga", 0.8333, 0.6667, 0.1076], ["Ga", 0.8333, 0.1667, 0.1076], ["N", 0.1667, 0.6667, 0.1208], ["N", 0.3333, 1.0, 0.1208], ["N", 0.1667, 0.1667, 0.1208], ["N", 0.3333, 0.5, 0.1208], ["N", 0.5, 0.8333, 0.1208], ["N", 0.5, 0.3333, 0.1208], ["N", 0.6667, 0.6667, 0.1208], ["N", 0.8333, 1.0, 0.1208], ["N", 0.6667, 0.1667, 0.1208], ["N", 0.8333, 0.5, 0.1208], ["N", 0.0, 0.8333, 0.1208], ["N", 1.0, 0.3333, 0.1208], ["Ga", 0.1667, 0.6667, 0.1614], ["Ga", 0.3333, 1.0, 0.1614], ["Ga", 0.1667, 0.1667, 0.1614], ["Ga", 0.3333, 0.5, 0.1614], ["Ga", 0.5, 0.8333, 0.1614], ["Ga", 0.5, 0.3333, 0.1614], ["Ga", 0.6667, 0.6667, 0.1614], ["Ga", 0.8333, 1.0, 0.1614], ["Ga", 0.6667, 0.1667, 0.1614], ["Ga", 0.8333, 0.5, 0.1614], ["Ga", 0.0, 0.8333, 0.1614], ["Ga", 1.0, 0.3333, 0.1614], ["N", 0.0, 0.5, 0.1746], ["N", 0.1667, 0.8333, 0.1746], ["N", 0.0, 0.0, 0.1746], ["N", 0.1667, 0.3333, 0.1746], ["N", 0.3333, 0.6667, 0.1746], ["N", 0.3333, 0.1667, 0.1746], ["N", 0.5, 0.5, 0.1746], ["N", 0.6667, 0.8333, 0.1746], ["N", 0.5, 0.0, 0.1746], ["N", 0.6667, 0.3333, 0.1746], ["N", 0.8333, 0.6667, 0.1746], ["N", 0.8333, 0.1667, 0.1746], ["Ga", 0.0, 0.5, 0.2152], ["Ga", 0.1667, 0.8333, 0.2152], ["Ga", 0.0, 0.0, 0.2152], ["Ga", 0.1667, 0.3333, 0.2152], ["Ga", 0.3333, 0.6667, 0.2152], ["Ga", 0.3333, 0.1667, 0.2152], ["Ga", 0.5, 0.5, 0.2152], ["Ga", 0.6667, 0.8333, 0.2152], ["Ga", 0.5, 0.0, 0.2152], ["Ga", 0.6667, 0.3333, 0.2152], ["Ga", 0.8333, 0.6667, 0.2152], ["Ga", 0.8333, 0.1667, 0.2152], ["N", 0.1667, 0.6667, 0.2284], ["N", 0.3333, 1.0, 0.2284], ["N", 0.1667, 0.1667, 0.2284], ["N", 0.3333, 0.5, 0.2284], ["N", 0.5, 0.8333, 0.2284], ["N", 0.5, 0.3333, 0.2284], ["N", 0.6667, 0.6667, 0.2284], ["N", 0.8333, 1.0, 0.2284], ["N", 0.6667, 0.1667, 0.2284], ["N", 0.8333, 0.5, 0.2284], ["N", 0.0, 0.8333, 0.2284], ["N", 1.0, 0.3333, 0.2284], ["H", 0.3333, 1.0, 0.2495], ["H", 0.1667, 0.1667, 0.2495], ["H", 0.3333, 0.5, 0.2495], ["H", 0.5, 0.8333, 0.2495], ["H", 0.6667, 0.6667, 0.2495], ["H", 0.6667, 0.1667, 0.2495], ["H", 0.8333, 0.5, 0.2495], ["H", 0.0, 0.8333, 0.2495], ["H", 1.0, 0.3333, 0.2495], ["Sn", 0.8253, 0.8206, 0.6425], ["O", 0.5808, 0.3123, 0.7734], ["Sn", 0.781, 0.8465, 0.8818], ["O", 0.4267, 0.0317, 0.6891], ["O", 0.8461, 0.3665, 0.6643], ["O", 0.1946, 0.676, 0.8261], ["O", 0.1953, 0.8957, 0.7802], ["O", 0.672, 0.2041, 0.9165], ["O", 0.5449, 0.9895, 0.8835], ["O", 0.8685, 0.5601, 0.9118], ["O", 0.1121, 0.2199, 0.8633], ["O", 0.9946, 0.9781, 0.6209], ["Si", 0.5342, 0.1165, 0.8973], ["O", 0.0244, 0.325, 0.9024], ["O", 0.1591, 0.2956, 0.6194], ["Si", 0.4451, 0.4366, 0.9039], ["Sn", 0.0866, 0.8229, 0.7005], ["Si", 0.0034, 0.1126, 0.8406], ["O", 0.4154, 0.5837, 0.7715], ["Si", 0.3189, 0.1359, 0.9309], ["O", 0.1706, 0.0142, 0.7119], ["O", 0.6823, 0.2123, 0.7335], ["O", 0.584, 0.7776, 0.8841], ["O", 0.7438, 0.4412, 0.8656], ["O", 0.449, 0.7808, 0.6565], ["Si", 0.9129, 0.6285, 0.9423], ["O", 0.9629, 0.4901, 0.6178], ["Si", 0.7676, 0.8683, 0.7689], ["O", 0.6801, 0.7614, 0.7428], ["O", 0.4201, 0.8053, 0.9234], ["O", 0.4356, 0.9054, 0.7982], ["O", 0.9623, 0.6825, 0.8126], ["Si", 0.2815, 0.6326, 0.8479], ["Si", 0.3597, 0.9842, 0.7863], ["O", 0.8591, 0.99, 0.8531], ["O", 0.3928, 0.1192, 0.8041], ["Si", 0.2982, 0.4218, 0.777], ["O", 0.2935, 0.5048, 0.6647], ["O", 0.1584, 0.6006, 0.9253], ["O", 0.0009, 0.6088, 0.8624], ["Si", 0.7368, 0.9803, 0.6884], ["O", 0.0695, 0.4177, 0.7091], ["O", 0.6802, 0.0192, 0.661], ["O", 0.1847, 0.8966, 0.6171], ["Si", 0.58, 0.3577, 0.8596], ["O", 0.5876, 0.043, 0.9633], ["O", 0.6534, 0.7702, 0.9609], ["Si", 0.4746, 0.2872, 0.7995], ["O", 0.5227, 0.2023, 0.8709], ["O", 0.8344, 0.7108, 0.8707], ["O", 0.2343, 0.3526, 0.7467], ["Si", 0.1515, 0.3615, 0.8815], ["O", 0.2258, 0.109, 0.6532], ["Si", 0.5405, 0.7458, 0.7296], ["O", 0.9625, 0.198, 0.8179], ["O", 0.0144, 0.7946, 0.9385], ["Sn", 0.0341, 0.8746, 0.8018], ["O", 0.3, 0.619, 0.6165], ["Sn", 0.8459, 0.1903, 0.7413], ["Sn", 0.4145, 0.9166, 0.7208], ["Si", 0.8353, 0.3523, 0.6311], ["O", 0.8834, 0.9185, 0.9151], ["O", 0.8004, 0.6661, 0.6203], ["O", 0.5011, 0.4867, 0.967], ["O", 0.1744, 0.4746, 0.8573], ["Sn", 0.2609, 0.4423, 0.7109], ["O", 0.336, 0.7403, 0.8729], ["O", 0.8497, 0.241, 0.9585], ["Si", 0.2871, 0.7194, 0.9441], ["O", 0.4527, 0.8014, 0.7481], ["O", 0.9638, 0.5379, 0.9616], ["O", 0.7889, 0.0184, 0.7605], ["O", 0.2535, 0.8227, 0.9626], ["Si", 0.5721, 0.9084, 0.6388], ["O", 0.5032, 0.4339, 0.8731], ["Si", 0.0139, 0.9432, 0.9343], ["O", 0.2205, 0.7687, 0.7149], ["Sn", 0.3467, 0.1589, 0.6925], ["O", 0.3961, 0.0601, 0.916], ["O", 0.7765, 0.6209, 0.9594], ["O", 0.7912, 0.8728, 0.6789], ["O", 0.6678, 0.8472, 0.6218], ["O", 0.8204, 0.2118, 0.6183], ["O", 0.9409, 0.3214, 0.7702], ["Si", 0.5235, 0.3172, 0.6296], ["O", 0.4783, 0.3115, 0.6617], ["Si", 0.8624, 0.5853, 0.8788], ["O", 0.853, 0.116, 0.7044], ["O", 0.911, 0.866, 0.772], ["Si", 0.4726, 0.827, 0.8921], ["O", 0.0806, 0.0386, 0.8237], ["O", 0.6553, 0.3139, 0.9634], ["O", 0.1689, 0.6509, 0.6614], ["Si", 0.5523, 0.2242, 0.7455], ["O", 0.4349, 0.0507, 0.7539], ["O", 0.263, 0.2898, 0.6893], ["Sn", 0.469, 0.7476, 0.796], ["O", 0.5141, 0.9743, 0.6174], ["O", 0.4126, 0.6459, 0.8303], ["Si", 0.6839, 0.197, 0.9501], ["Si", 0.3006, 0.6417, 0.6489], ["O", 0.1414, 0.335, 0.9618], ["O", 0.4204, 0.1782, 0.6132], ["Si", 0.1231, 0.9642, 0.6375], ["Sn", 0.0445, 0.4058, 0.9399], ["O", 0.5615, 0.362, 0.8263], ["O", 0.6833, 0.3533, 0.6207], ["O", 0.0211, 0.8505, 0.6612], ["O", 0.3284, 0.6323, 0.965], ["O", 0.2993, 0.4348, 0.8984], ["Sn", 0.2939, 0.3344, 0.6481], ["O", 0.3186, 0.13, 0.9635], ["O", 0.4816, 0.4382, 0.6194], ["O", 0.4072, 0.2958, 0.9198], ["O", 0.963, 0.4427, 0.8168], ["O", 0.1589, 0.0541, 0.9192], ["Si", 0.0258, 0.5995, 0.8297], ["Si", 0.0094, 0.3421, 0.8015], ["O", 0.9919, 0.9996, 0.9627], ["O", 0.5762, 0.5755, 0.9186], ["O", 0.9357, 0.6291, 0.6996], ["O", 0.594, 0.887, 0.7076], ["O", 0.1769, 0.4173, 0.7962], ["Sn", 0.0088, 0.5149, 0.6837], ["Si", 0.6197, 0.6178, 0.9512], ["O", 0.6697, 0.8168, 0.7959], ["O", 0.4464, 0.6102, 0.7114], ["O", 0.3644, 0.3352, 0.7909], ["O", 0.4752, 0.268, 0.7229]]}, "definitions": "The barrier for holes is the channel's valence edge less the insulator's, and that for electrons is the insulator's conduction edge less the channel's. By our own rule, the glass's valence edge passes over one filled level for every 20 anions, which in oxides usually puts it 0.2 to 0.7 eV under the highest, and with nitrogen can put it further. Its conduction edge passes over up to as many empty levels that are spread over fewer than ten atoms.", "run_times": ["r²SCAN and HSE06 on the channel's crystal (4 atoms): 11 s on 16 vCPUs (Intel Xeon).", "melt, quench and vibrations of the glass with PET-MAD, 6 runs (111 atoms): 986 to 2,793 s each on 4 vCPUs (AMD EPYC, Intel Xeon).", "r²SCAN relaxation of the glass in the DFT code, 6 runs (111 atoms): 178 to 680 s each on 16 vCPUs (AMD EPYC, Intel Xeon).", "levels of the glass in the DFT code, once with HSE06 and twice with dielectric-dependent PBE0, 6 runs (111 atoms): 250 to 629 s each on 16 vCPUs (AMD EPYC, Intel Xeon).", "melt and quench of the insulator on the channel with PET-MAD, 10 runs (297 atoms): 581 to 1,803 s each on 16 vCPUs (AMD EPYC, Intel Xeon).", "r²SCAN relaxation of the stack in the DFT code, 10 runs (387 atoms): 450 to 1,264 s each on 16 vCPUs (AMD EPYC, Intel Xeon)."]}